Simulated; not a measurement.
{"formula": "TaPt12Al3", "space_group": "P4/mmm", "property": "electric field gradients and quadrupole couplings", "method": {"name": "r²SCAN", "program": "dft", "known_error": "These runs use's own PAW data, which differ from the ground state's."}, "notes": ["The gradients are for atoms at rest. Vzz is the tensor's principal value of largest size. A coupling is the size of eQVzz/h, for the isotope's tabulated quadrupole moment Q (Stone, IAEA, INDC(NDS)-0833, 2021). A site's number counts its element's sites in the structure's order.", "Spin–orbit coupling is left out, which can move the gradients at and beside Ta and Pt. In our tests it moved some heavy elements' by next to nothing, and Bi's in Bi₂Se₃ by over half."], "caution": "Some of these results are doubtful; see the notes after them.", "values": {"sites": {"Ta": {"Vzz_1e21_V_per_m2": null}, "Pt1": {"Vzz_1e21_V_per_m2": -6.63, "asymmetry": 0.0, "Vzz_axis": "along c"}, "Pt2": {"Vzz_1e21_V_per_m2": -9.34, "asymmetry": 0.0, "Vzz_axis": "along c"}, "Pt3": {"Vzz_1e21_V_per_m2": -12.0, "asymmetry": 0.0, "Vzz_axis": "along c"}, "Pt4": {"Vzz_1e21_V_per_m2": -9.89, "asymmetry": 0.09, "Vzz_axis": "at right angles to c"}, "Pt5": {"Vzz_1e21_V_per_m2": -11.6, "asymmetry": 0.06, "Vzz_axis": "at right angles to c"}, "Al1": {"Vzz_1e21_V_per_m2": 0.03}, "Al2": {"Vzz_1e21_V_per_m2": 0.13, "asymmetry": 0.0, "isotope": "27Al", "quadrupole_coupling_size_MHz": 0.459, "highest_NQR_line_MHz": 0.138}}}, "structure": {"cell": {"a": 3.917, "c": 15.608}, "sites": [["Ta", "1a", 0, 0, 0], ["Pt", "1c", 0.5, 0.5, 0], ["Pt", "1d", 0.5, 0.5, 0.5], ["Pt", "2h", 0.5, 0.5, 0.2506], ["Pt", "4i", 0, 0.5, 0.1252], ["Pt", "4i", 0, 0.5, 0.3763], ["Al", "1b", 0, 0, 0.5], ["Al", "2g", 0, 0, 0.2592]], "relaxed_in": "r²SCAN", "starting_structure": "a calculated one from the Alexandria database"}, "ground_state": {"method": "r²SCAN", "program": "dft", "energy_above_hull_meV_per_atom": 2, "magnetic_order": "none"}, "notes_on_the_results": {"notes": ["In 10²¹ V/m², Vzz comes out as +0.01 (asymmetry 0.00) at Ta. That isn't given as a value, since it changes much with the k-points.", "By Löwdin's projections in the DFT code, Pt3's d orbitals hold 9.00 electrons, and dxy + dx²−y² − (dxz + dyz)/2 − dz² is +0.05, with z along the axis of Vzz; Pt4's d orbitals hold 8.95 electrons, and dxy + dx²−y² − (dxz + dyz)/2 − dz² is 0.00, with z along the axis of Vzz; Pt5's d orbitals hold 8.98 electrons, and dxy + dx²−y² − (dxz + dyz)/2 − dz² is +0.05, with z along the axis of Vzz. These counts move charge from anions to cations, so they compare only between sites with like neighbours, and to about 0.03 electron. A positive imbalance makes Vzz more positive, but uneven p orbitals, which aren't counted, often outweigh it.", "The gradient at Pt1, Pt2, Pt3, Pt4 and Pt5 is what is left of large parts that cancel.", "At Al1 and Al2, a coarser mesh of k-points may change the gradient by up to a quarter, or by 0.04 × 10²¹ V/m² where it is small.", "We haven't compared a gradient at Pt1, Pt2, Pt3, Pt4 and Pt5 with measurement, so the known error doesn't cover it.", "At Al1 the asymmetry comes out as 0.00, and 27Al's coupling and highest NQR line as 0.111 and 0.033 MHz. Only Vzz is given as a value, and it shows only that the gradient is near zero, since in a metal so small a one may be mostly the k-mesh's noise."]}, "run_times": {"this_property": ["r²SCAN single point with electric field gradients (16 atoms, 768 k-points): 78 s on 4 vCPUs (Intel Xeon).", "r²SCAN single point with electric field gradients on a coarser k-mesh as a check (16 atoms, 392 k-points): 1.9 min on 4 vCPUs (Intel Xeon).", "r²SCAN single point (16 atoms, 864 k-points): 20 s on 16 vCPUs (AMD EPYC).", "Together these used 18 vCPU-minutes."]}}